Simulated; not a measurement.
{"formula": "Li3P11", "space_group": "Cm", "property": "relaxed structure and formation energy", "method": {"name": "r²SCAN", "program": "dft", "known_error": "On compounds other than oxides and halides in our tests, it missed measured formation enthalpies by 0.06 eV per atom and volumes by 1.6% on average. Its competing phases and elements may have used any of our builds. Put on one zero, their energies agreed within 0.13 meV per atom in nine of ten, but about one magnetic run in fifty ended in another state."}, "notes": ["A learned potential took the relaxation's first steps, and DFT finished it. No distortion of lower symmetry was looked for, except any that an order of spins or orbitals brings, so the crystal may be unstable against one.", "The hull is built from a list of measured and predicted phases of these elements, in the same method. Most of those were relaxed by a learned potential and then loosely by DFT, which in a few left the potential's cell as it was.", "A label such as Li1 counts that element's sites, in the structure's order.", "The formation energy is relative to bcc Li and black P (measured enthalpies usually start from red P or else from white P, which lies higher).", "Our list of phases has no other structure of this formula, so none was compared.", "The gap in r²SCAN is typically 20 to 30% too narrow, by our tests."], "values": {"formation_energy_eV_per_atom": -0.334, "energy_above_hull_meV_per_atom": 0, "cohesive_energy_eV_per_atom": 3.33, "band_gap_eV": 1.32, "gap_is_direct": false, "least_direct_gap_eV": 1.69, "density_g_per_cm3": 2.07, "volume_Å3_per_atom": 20.75, "magnetic_order": "none", "dimensions_of_bonding": 3, "is_polar": true, "nearest_neighbours_Å": {"P–P": 2.17, "Li–P": 2.49}, "neighbours": {"Li1": "4 P (2 at 2.60, 1 at 2.61 and 1 at 2.65 Å) [LiP₄, with angles of 91, 102, 109 and 147°]", "Li2 and Li3": "4 P at 2.49 to 2.56 Å [LiP₄, with angles of 93 to 139°]", "P1, P2 and P3": "2 P at 2.17 Å (101 to 116° apart) and 2 Li at 2.49 to 2.65 Å", "P4, P5 and P7": "3 P at 2.17 to 2.25 Å and 1 Li at 2.54 to 2.60 Å", "P6": "3 P (2 at 2.21 and 1 at 2.26 Å)"}, "shortest_distances_of_other_pairs_Å": {"Li–Li": 3.77}, "lowest_mixture_of_other_formulas": [{"formula": "Li3P7", "space_group": "P2_12_12_1", "share_of_atoms": 0.51, "formation_energy_eV_per_atom": -0.432, "structure_is_from": "the Materials Project"}, {"formula": "LiP7", "space_group": "I4_1/acd", "share_of_atoms": 0.49, "formation_energy_eV_per_atom": -0.205, "structure_is_from": "the Materials Project"}], "energy_above_that_mixture_meV_per_atom": -14}, "structure": {"cell": {"a": 13.093, "b": 7.502, "c": 6.77, "beta": 119.1}, "sites": [["Li", "2a", 0, 0, 0], ["Li", "2a", 0.294, 0, 0.0249], ["Li", "2a", 0.5876, 0, 0.8131], ["P", "2a", 0.0853, 0, 0.7222], ["P", "2a", 0.4963, 0, 0.0639], ["P", "2a", 0.8104, 0, 0.0473], ["P", "4b", 0.0232, 0.245, 0.5309], ["P", "4b", 0.0839, 0.2707, 0.2735], ["P", "4b", 0.2674, 0.3493, 0.4995], ["P", "4b", 0.3363, 0.2762, 0.2709]], "relaxed_in": "r²SCAN", "before_relaxation": {"source": "a calculated one from the Open Quantum Materials Database", "space_group": "Cm", "cell": {"a": 13.067, "b": 7.498, "c": 6.699, "beta": 119.08}, "sites": [["Li", "2a", 0, 0, 0], ["Li", "2a", 0.294, 0, 0.023], ["Li", "2a", 0.5898, 0, 0.8151], ["P", "2a", 0.0849, 0, 0.7252], ["P", "2a", 0.494, 0, 0.0572], ["P", "2a", 0.811, 0, 0.0426], ["P", "4b", 0.0224, 0.2463, 0.5323], ["P", "4b", 0.0821, 0.2696, 0.2695], ["P", "4b", 0.2664, 0.3491, 0.5011], ["P", "4b", 0.3348, 0.2751, 0.2679]]}}, "notes_on_the_results": {"notes": ["Through its 4 P, each Li shares corners with 2 Li (Li–P–Li 95 to 141°).", "The relaxed crystal is itself among the listed phases, one from OQMD.", "No moments survive from a start with parallel spins.", "The band gap is indirect, from Γ to a point near k = (0.53, 0, −0.36). The least direct gap lies at a point near k = (0.31, 0, −0.23). Here k is in the reciprocal axes of the conventional cell."]}, "run_times": {"relaxation_and_ground_state": ["The learned potential PET-MAD, first guess at the structure, which DFT may not use (14 atoms): 13 s on 4 vCPUs (Intel Xeon).", "r²SCAN single point (14 atoms, 30 k-points, spin-polarised): 20 s on 4 vCPUs (Intel Xeon).", "r²SCAN single point (14 atoms, 144 k-points): 11 s on 16 vCPUs (Intel Xeon).", "r²SCAN relaxation (14 atoms, 30 k-points, 6 steps): 19 s on 4 vCPUs (Intel Xeon).", "r²SCAN single point with band energies (14 atoms, 30 k-points, bands at 85 k-points): 31 s on 16 vCPUs (Intel Xeon).", "r²SCAN single point with band energies, 2 runs (14 atoms, 30 k-points): 22 s (bands at 28 k-points) and 25 s (bands at 44 k-points) on 4 vCPUs (Intel Xeon).", "Together these used 18 vCPU-minutes."]}}